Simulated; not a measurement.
{"formula": "NaLiPbF6", "space_group": "P-31c", "property": "elastic stiffness", "method": {"name": "r²SCAN, from the stresses under strains of about 1% with the atoms relaxed, at 0 K", "program": "dft", "known_error": "In our tests of r²SCAN on semiconductors and insulators without moments, the bulk modulus was typically 6% from the measured one (167 crystals), and the shear modulus 4%, mostly too high (57)."}, "notes": ["The constants are the independent ones, in Voigt's notation, with x along a and y in the plane of a and b.", "The first three moduli are a polycrystal's, as Hill's means of Reuss's and Voigt's bounds, and they give the sound speeds and the Debye temperature. The hydrostatic bulk modulus is a single crystal's, in the limit of zero pressure. The minimum conductivity is Cahill's estimate of what vibrations alone would carry in the same solid fully disordered, at high temperature, and isn't the crystal's.", "An elastically stable crystal can still have unstable vibrations.", "The values leave out spin–orbit coupling.", "The remaining notes are on the crystal's structure and ground state.", "The gap of a halide in r²SCAN is typically 25 to 35% too narrow, by our tests."], "values": {"bulk_modulus_GPa": 34.9, "shear_modulus_GPa": 18.3, "young_modulus_GPa": 46.6, "poisson_ratio": 0.28, "elastically_stable": true, "elastic_constants_GPa": {"C11": 69.6, "C12": 31.3, "C13": 23.1, "C33": 38.1, "C44": 21.4, "C15": 4.2}, "density_g_per_cm3": 4.83, "hydrostatic_bulk_modulus_GPa": 32.8, "bulk_modulus_bounds_GPa": [32.8, 36.9], "shear_modulus_bounds_GPa": [17.5, 19.0], "universal_anisotropy_index": 0.57, "bulk_over_shear_modulus": 1.91, "young_moduli_along_x_y_z_GPa": [48.8, 48.8, 27.5], "linear_compressibilities_along_x_y_z_per_TPa": [5.4, 5.4, 19.7], "longitudinal_sound_speed_km_per_s": 3.5, "transverse_sound_speed_km_per_s": 1.94, "mean_sound_speed_km_per_s": 2.17, "debye_temperature_K": 271, "minimum_lattice_thermal_conductivity_W_per_m_K": 0.73}, "structure": {"cell": {"a": 5.356, "c": 9.72}, "sites": [["Na", "2b", 0, 0, 0], ["Li", "2c", "1/3", "2/3", 0.25], ["Pb", "2d", "2/3", "1/3", 0.25], ["F", "12i", 0.0068, 0.3579, 0.1363]], "relaxed_in": "r²SCAN", "starting_structure": "a calculated one from the Alexandria database"}, "ground_state": {"method": "r²SCAN", "program": "dft", "energy_above_hull_meV_per_atom": 22, "magnetic_order": "none"}, "run_times": {"this_property": ["r²SCAN relaxation in a fixed cell for the elastic constants, 5 runs (18 atoms, 75 k-points): from 6 s (1 step) to 17 s (5 steps) on 16 vCPUs (Intel Xeon), summing to 61 s."]}}